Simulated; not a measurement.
{"formula": "Ni6Si2B", "space_group": "P-62m", "property": "phonon spectrum", "method": {"name": "harmonic phonons by finite displacements in r²SCAN", "program": "Our DFT code for the forces and phonopy 4.13 for the interpolation, with our own scripts for the force constants and sums", "known_error": "In our tests of r²SCAN, 11 of 136 crystals with a measured structure had an imaginary mode, and in 7 crystals whose lowest mode was at 20i to 73i cm⁻¹, VASP's lay within 9 cm⁻¹ of it."}, "notes": ["The force constants are from frozen waves at 6 distinct wavevectors, on a superlattice that is at least 11 Å across. The softest waves were calculated again with more k-points.", "The electrons are smeared by 0.15 eV, which weakens any anomaly that comes from the Fermi surface.", "The zone's boundary is listed only where a wave doubles the cell.", "In a metal an imaginary mode can depend on the functional: in our test on a compound without moments, one of about 70i cm⁻¹ in r²SCAN was a real 75 in PBEsol.", "The k-points can move a metal's low modes far: in our tests a denser mesh raised one by half in one metal, and made a large imaginary one real in another.", "The dispersion's lines are in the reciprocal axes of the conventional cell, and run from Γ up to the wave that doubles the primitive cell. A point with * is interpolated, which is least sure for the lowest branches, and can make a real mode imaginary.", "A negative frequency is an imaginary one."], "caution": "Some of these results are doubtful; see the notes after them.", "structure": {"cell": {"a": 6.071, "c": 2.819}, "sites": [["Ni", "3f", 0.245, 0, 0], ["Ni", "3g", 0.6106, 0, 0.5], ["Si", "2c", "1/3", "2/3", 0], ["B", "1b", 0, 0, 0.5]], "relaxed_in": "r²SCAN", "starting_structure": "a measured one from the Crystallography Open Database"}, "values": {"has_imaginary_modes": true, "most_imaginary_frequency_cm-1": -14, "most_imaginary_at": "L", "highest_frequency_cm-1": 651, "optical_frequencies_at_gamma_cm-1": [161, 162, 162, 183, 183, 185, 191, 191, 208, 208, 208, 264, 278, 286, 286, 286, 288, 386, 386, 403, 403, 456, 456, 582], "frequencies_at_zone_boundary_cm-1": {"L": [-14, 90, 135, 142, 144, 159, 159, 179, 184, 194, 207, 222, 223, 227, 237, 268, 271, 278, 352, 354, 367, 374, 377, 385, 421, 422, 651], "A": [71, 71, 78, 149, 149, 166, 193, 193, 193, 193, 207, 239, 239, 243, 243, 245, 246, 246, 349, 364, 366, 366, 393, 393, 422, 422, 650], "M": [97, 107, 110, 136, 145, 167, 174, 174, 184, 194, 207, 215, 216, 224, 232, 267, 271, 277, 277, 284, 388, 393, 401, 407, 462, 462, 581]}, "dispersion_cm-1": {"(ζ, 0, 0)": {"ζ = 0": [0, 0, 0, 161, 162, 162, 183, 183, 185, 191, 191, 208, 208, 208, 264, 278, 285, 285, 286, 288, 386, 386, 403, 403, 456, 456, 582], "ζ = 1/4*": [54, 65, 103, 139, 153, 166, 172, 178, 184, 188, 207, 212, 213, 217, 259, 267, 273, 283, 285, 286, 387, 391, 401, 403, 459, 460, 582], "ζ = 1/2": [97, 107, 110, 136, 145, 167, 174, 174, 184, 194, 207, 215, 216, 224, 232, 267, 271, 277, 277, 284, 388, 393, 401, 407, 462, 462, 581]}, "(ζ, ζ, 0)": {"ζ = 0": [0, 0, 0, 161, 162, 162, 183, 183, 185, 191, 191, 208, 208, 208, 264, 278, 285, 285, 286, 288, 386, 386, 403, 403, 456, 456, 582], "ζ = 1/3*": [109, 119, 119, 119, 149, 149, 171, 171, 203, 204, 204, 214, 214, 225, 229, 262, 274, 274, 277, 277, 386, 397, 397, 412, 462, 462, 581], "ζ = 1/2": [97, 107, 110, 136, 145, 167, 174, 174, 184, 194, 207, 215, 216, 224, 232, 267, 271, 277, 277, 284, 388, 393, 401, 407, 462, 462, 581]}, "(0, 0, ζ)": {"ζ = 0": [0, 0, 0, 161, 162, 162, 183, 183, 185, 191, 191, 208, 208, 208, 264, 278, 285, 285, 286, 288, 386, 386, 403, 403, 456, 456, 582], "ζ = 1/4": [95, 95, 123, 125, 125, 141, 159, 159, 172, 195, 195, 212, 222, 222, 249, 273, 273, 279, 322, 325, 375, 375, 396, 396, 438, 438, 615], "ζ = 1/2": [71, 71, 78, 149, 149, 166, 193, 193, 193, 193, 207, 239, 239, 243, 243, 245, 246, 246, 349, 364, 366, 366, 393, 393, 422, 422, 650]}}, "density_of_states": {"bin_width_cm-1": 40, "percent_of_modes": [1, 4, 5, 13, 16, 16, 11, 5, 4, 13, 5, 4, 0, 0, 1, 2, 1], "percent_imaginary": 0.1}, "mean_frequency_cm-1": null, "zero_point_energy_meV_per_atom": null, "vibrational_entropy_J_per_K_mol_atoms": null, "isochoric_heat_capacity_J_per_K_mol_atoms": null}, "ground_state": {"method": "r²SCAN", "program": "our DFT code", "energy_above_hull_meV_per_atom": 0, "magnetic_order": "none"}, "notes_on_the_results": {"notes": ["There are imaginary modes at 1 of the 6 wavevectors that were calculated. The lowest calculated mode is 14i cm⁻¹ at L. It has 85% of its kinetic energy on Ni and 12% on Si. So the crystal, as calculated, would probably distort at 0 K, unless zero-point motion prevents it. Heat can make such a structure stable, which harmonic phonons can't show.", "The sums over the modes don't count as values, since they need every mode to be real. With every imaginary mode taken as a real one of the same size, the sums over the zone give a mean frequency of 260 cm⁻¹, a zero-point energy of 48.3 meV per atom, and at 298 K an entropy of 24.5 and a heat capacity of 21.5 J/(K·mol of atoms). The lowest gap in the spectrum runs from 412 to 421 cm⁻¹."]}, "run_times": {"this_property": ["Our DFT code, r²SCAN single point, 2 runs (9 atoms): 35 s (1,280 k-points) and 71 s (2,592 k-points) on 4 vCPUs (Intel Xeon).", "Our DFT code, r²SCAN single point, 47 runs: from 16 s (9 atoms, 1,280 k-points) to 8.3 min (36 atoms, 320 k-points) on 16 vCPUs, summing to 2.1 h.", "phonopy, phonon spectrum and thermal properties from given force constants (9 atoms): 2 s on 4 vCPUs (AMD EPYC).", "phonopy, phonon density of states from given force constants (9 atoms): 2 s on 4 vCPUs (AMD EPYC).", "phonopy, phonon dispersion from given force constants (9 atoms): 2 s on 4 vCPUs (AMD EPYC).", "Together these used 33 vCPU-hours."]}}